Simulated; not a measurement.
{"formula": "CuAlO2", "space_group": "P6_3/mmc", "property": "self-trapping of a carrier as a small polaron", "of": {"carrier": "electron"}, "method": {"name": "r²SCAN supercell at one k-point, searched from several distortions in PBEsol, with the carrier's self-interaction avoided by taking its energy from an orbital of the distorted, neutral cell and its forces from a run with a twentieth of it, and corrected for the cell's size", "program": "VASP 6.6.1, with our DFT code for the permittivities, and pydefect 0.10.1 for the correction", "known_error": "In 34 cases in oxides and halides, of which only three were free holes, it agreed with measurement on whether a carrier traps itself."}, "notes": ["A starting distortion around a single atom was calculated for Cu, and for no other element.", "The remaining notes are on the crystal's structure and ground state.", "r²SCAN puts Cu's and Ag's filled d levels too high, so such a compound's gap is typically 0.8 to 1.5 eV too narrow, and can close."], "values": {"trapping_energy_eV": 0.0}, "structure": {"cell": {"a": 2.845, "c": 11.295}, "sites": [["Cu", "2c", "1/3", "2/3", 0.25], ["Al", "2a", 0, 0, 0], ["O", "4f", "1/3", "2/3", 0.0853]], "relaxed_in": "r²SCAN", "starting_structure": "a measured one from the Crystallography Open Database"}, "ground_state": {"method": "r²SCAN", "program": "our DFT code", "energy_above_hull_meV_per_atom": 0, "magnetic_order": "none"}, "notes_on_the_results": {"notes": ["The supercell has 96 atoms, and its images lie 9.9 Å apart. In that cell, at one mean-value k-point, away from Γ, VASP relaxed two starting distortions with PBEsol, in which none bound the electron, and then the likeliest of them with r²SCAN. In r²SCAN, at that k-point, the undistorted cell's lowest empty orbital is 64% on Cu, 29% on O and 7% on Al, counting only what lies within spheres about the atoms, which would miss much of it if it is s-like.", "No self-trapped electron was found. Held on a single Cu (one with 2 O neighbours), it costs 0.22 eV more than a free electron at the conduction-band bottom, and is on the verge of spreading out. So the trapping energy is given as 0. A large polaron, wider than the cell, isn't ruled out."]}, "run_times": {"this_property": ["Our DFT code, r²SCAN single point (8 atoms, 128 k-points): 3 s on 4 vCPUs (AMD EPYC 9R45).", "Our DFT code, r²SCAN DFPT Γ-point phonons, permittivity and Born charges with their ground state (8 atoms, 300 k-points, further k-points of its own for the field's response): 28 s on 4 vCPUs (AMD EPYC 9R45).", "pydefect, finite-size charge corrections: 6 s on 4 vCPUs (AMD EPYC)."]}}